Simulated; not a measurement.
{"formula": "CsSrBr2Cl", "space_group": "P4/mmm", "property": "effective masses", "method": {"name": "r²SCAN+rVV10 without spin–orbit coupling or phonons, as the bare bands' conductivity masses, averaged over each edge's carriers at 300 K", "program": "The DFT code and BoltzTraP2 26.3.1", "known_error": "In our tests against HSE06 with spin–orbit coupling, r²SCAN's mean masses were 8% off for the electrons of 12 semiconductors and 13% off for the holes of nine, which were mostly too light."}, "notes": ["A carrier's mass is the harmonic mean over directions.", "The distance to the next band is the least at one k-point, among the states within 0.1 eV of the edge.", "Values are capped at 50 mₑ. A heavier mass is only rough, and the interpolation's noise can make it far too light.", "The remaining notes are on the crystal's structure and ground state.", "The gap of a halide in r²SCAN+rVV10 is typically 25 to 35% too narrow, by our tests."], "structure": {"cell": {"a": 5.93, "c": 5.596}, "sites": [["Cs", "1a", 0, 0, 0], ["Sr", "1d", 0.5, 0.5, 0.5], ["Br", "2e", 0, 0.5, 0.5], ["Cl", "1c", 0.5, 0.5, 0]], "relaxed_in": "r²SCAN+rVV10", "starting_structure": "a calculated one from the Open Quantum Materials Database"}, "values": {"electron_mass_mₑ": 0.39, "electron_masses_by_direction_mₑ": {"in the ab plane": 0.39, "along c": 0.4}, "electron_density_of_states_mass_mₑ": 0.38, "effective_density_of_conduction_states_at_300_K_per_cm3": 5.9e+18, "conduction_bottom_at": "Γ", "distance_to_the_next_conduction_band_eV": 0.58, "hole_mass_mₑ": 2.0, "hole_masses_by_direction_mₑ": {"in the ab plane": 1.3, "along c": "over 50"}, "hole_density_of_states_mass_mₑ": 3.7, "effective_density_of_valence_states_at_300_K_per_cm3": 1.8e+20, "valence_top_at": "A", "distance_to_the_next_valence_band_eV": 0.04}, "ground_state": {"method": "r²SCAN+rVV10", "program": "dft", "energy_above_hull_meV_per_atom": 54, "magnetic_order": "none"}, "notes_on_the_results": {"notes": ["Holes, whose edge lies at A: 1.33 mₑ in the ab plane and 83 along c, with a harmonic mean of 1.99. Their density-of-states mass, with all bands and valleys, is 3.69 mₑ. At the edge's own wavevector, the next band lies 0.13 eV lower. Among the states within 0.1 eV of the edge, that vertical distance falls to about 0.04 eV.", "The remaining notes are on the crystal's structure and ground state.", "The crystal's relaxation began in space group P4mm with 5 atoms in the primitive cell, and ended within 0.03 Å of the higher symmetry of space group P4/mmm."]}, "run_times": {"this_property": ["r²SCAN+rVV10 single point with band energies, 3 runs (5 atoms, 48 k-points): from 12 s (bands at 36 k-points) to 16 s (bands at 29 k-points) on 4 vCPUs (Intel Xeon), summing to 44 s.", "r²SCAN+rVV10 single point with band energies, 3 runs (5 atoms, 48 k-points): from 6 s (bands at 171 k-points) to 16 s (bands at 320 k-points) on 16 vCPUs (Intel Xeon), summing to 32 s.", "BoltzTraP2, band interpolation and Boltzmann transport (5 atoms, 5 bands, 354 irreducible k-points): 16 s on 4 vCPUs (AMD EPYC).", "Together these used 13 vCPU-minutes."]}}